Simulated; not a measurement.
{"formula": "Mg3BN3", "space_group": "P6_3/m", "property": "refractive index and optical absorption", "method": {"name": "r²SCAN by independent particles, moved to HSE06's gap, without excitons, local fields, phonons or spin–orbit coupling", "program": "dft", "known_error": "In our tests on 54 crystals with direct gaps over 1.2 eV, it missed the refractive index measured below the gap by 3% on average, while Abbe numbers were about a quarter too high, and absorption near the edge was often only half the measured."}, "notes": ["Local fields, which are strong in a molecule or a molecular ion, would lower the index most along its bonds, and can halve the birefringence.", "The onsets share the error of HSE06's gap. In our tests on 150 semiconductors to which it gave 1 to 4 eV, HSE06 missed the measured gap by 0.3 eV on average, and was up to about 1 eV too narrow in ionic ones.", "The remaining notes are on the crystal's structure and ground state.", "The gap in r²SCAN is typically 20 to 30% too narrow, by our tests."], "values": {"refractive_index_at_long_wavelengths": 2.13, "electronic_permittivity": 4.55, "refractive_index_at_589_nm": 2.21, "refractive_index_at_589_nm_by_polarisation": {"across c": 2.29, "along c": 2.04}, "birefringence_at_long_wavelengths": 0.206, "birefringence_at_589_nm": 0.243, "abbe_number": 20, "onset_of_direct_absorption_at_1_per_μm_eV": 3.78, "onset_above_band_gap_eV": 0.58, "onset_of_direct_absorption_at_10_per_μm_eV": 4.44, "direct_absorption_at_589_nm_per_μm": 0, "efficiency_of_an_ideal_solar_cell_0.5_μm_thick_by_direct_absorption_percent": 0.3}, "structure": {"cell": {"a": 6.036, "c": 4.474}, "sites": [["Mg", "6h", 0.3537, 0.0777, 0.25], ["B", "2c", "1/3", "2/3", 0.25], ["N", "6h", 0.0981, 0.6915, 0.25]], "relaxed_in": "r²SCAN", "starting_structure": "a calculated one from the Alexandria database"}, "ground_state": {"method": "r²SCAN", "program": "dft", "energy_above_hull_meV_per_atom": 40, "magnetic_order": "none"}, "notes_on_the_results": {"notes": ["Every transition is moved up by 0.69 eV, which makes the least direct gap 3.77 eV, as in HSE06. The band gap in HSE06 is 3.20 eV, and without phonons nothing is absorbed between the two.", "The transition across r²SCAN's least direct gap, at Γ, is allowed: its Kane energy 2|p|²/m is 6.04 eV, as a mean over polarisations (9.1 across c and 0.00 along c). That is summed over the 2 transitions within about 0.03 eV of the lowest.", "Some polarisation reaches 1 per μm at 3.77 eV, and at 4.43 eV all of them do, a spread of 0.67 eV. By axis, it is first reached at 3.77 eV across c and 4.43 eV along c.", "Up to 11 eV, the mean ε₂, smoothed, has peaks of 7.1 at 5.0 eV, 6.2 at 6.9 eV and 3.4 at 8.4 eV.", "The remaining notes are on the crystal's structure and ground state.", "Another structure of this formula, a measured one (COD 1511235) in space group P6_3/mmc, lies 24 meV per atom below the crystal."]}, "run_times": {"this_property": ["HSE06 single point with band energies (14 atoms, 80 k-points, bands at 5 k-points): 16 s on 16 vCPUs (AMD EPYC).", "r²SCAN single point with independent-particle optics, 2 runs (14 atoms, 175 k-points): 8 s (1 k-point for the optics, 21 empty bands) and 5.8 min (35 empty bands) on 4 vCPUs (AMD EPYC).", "Together these used 28 vCPU-minutes."]}}